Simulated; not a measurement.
{"formula": "Zr2Ga3", "space_group": "Fdd2", "property": "dilute substitutional solute", "of": {"solute": "Cu"}, "method": {"name": "r²SCAN supercell, relaxed in a fixed cell and corrected for its strain", "program": "dft", "known_error": "In pure non-magnetic metals, plain r²SCAN missed 22 measured heats of solution by 0.13 eV on average and up to 0.5, 32 changes of volume by 0.6 Å³ and up to 3.8, with transition metals' the worst, and 18 bindings with a vacancy by 0.07 eV and up to 0.2, and all three heats at saturation were 0.3 to 0.7 eV too high; no compound was checked."}, "notes": ["One atom of Cu took the place of one of Ga or Zr in a supercell of 60 atoms that repeats every 9.5 Å, and the atoms were relaxed in the fixed cell. Each of three unlike sites was calculated.", "An element's sites are numbered in the order in which the structure lists them."], "values": {"replaces": "Ga", "site": ["Ga", "8a", 0, 0, 0.1412], "heat_of_solution_from_its_element_eV": 0.24, "chemical_potential_of_the_replaced_atom_for_that_heat_from_its_element_eV": -0.53, "heat_of_solution_at_saturation_eV": 0.38, "change_of_volume_Å3_per_solute_atom": -2.3}, "structure": {"cell": {"a": 9.459, "b": 13.804, "c": 5.497}, "sites": [["Zr", "16b", 0.0714, 0.198, 0], ["Ga", "8a", 0, 0, 0.1412], ["Ga", "16b", 0.0703, 0.1169, 0.5093]], "relaxed_in": "r²SCAN", "starting_structure": "a calculated one from the Materials Project"}, "ground_state": {"method": "r²SCAN", "program": "dft", "energy_above_hull_meV_per_atom": 0, "magnetic_order": "none"}, "notes_on_the_results": {"notes": ["Its heat of solution on Ga1 is 0.24 eV, counted from fcc Cu (space group Fm-3m). That is for the growth of the host that favours the solute most, with a chemical potential, counted from the element at 0 K, of −0.53 eV for Ga, in equilibrium with solid ZrGa from the Materials Project. The heat would be 0.45 eV on Ga2 and 1.78 eV on Zr, in the growth that favours each. So those differences needn't be site preferences. The Cu prefers the site of Ga1 to that of Zr by 1.63 eV where the host is grown poorest in Ga, and the site of Ga1 to that of Zr by 1.48 eV where it is poorest in Zr. At saturation the heat on Ga1 is 0.38 eV, with chemical potentials, counted from the elements at 0 K, of −0.14 eV for Cu and −0.53 eV for Ga, in equilibrium with solid ZrGa from the Materials Project and solid Zr₂CuGa₃ from the Materials Project. The higher the heat at saturation, the less dissolves.", "With the Cu on Ga1, relaxing moves the nearest atoms: 4 Ga by 0.06 Å inwards on average; 4 Zr by 0.02 Å inwards on average. The Cu ends 0.18 Å off the site, and as nearest neighbours has 4 Ga at 2.46 to 2.50 Å and 4 Zr at 2.92 to 2.97 Å. By the cell's stress and the host's bulk modulus, each atom of Cu would shrink the crystal by 2.3 Å³, or 13% of a mean atom's volume. The Cu has next to no moment.", "On Ga2 the Cu would change the volume by −2.4 Å³, and has 4 Ga at 2.49 to 2.69 Å and 6 Zr at 2.83 to 2.98 Å. On Zr it would change the volume by −4.4 Å³, ends 0.51 Å off the site, and has 6 Ga at 2.58 to 2.94 Å and 1 Zr at 3.10 Å.", "No site between the atoms was calculated. Each cell was relaxed again after the Cu had been pushed 0.3 Å off its place, so that no symmetry could hold it. That gained no more than 0.02 eV. A lower form may still have been missed. Zero-point motion and the entropy of vibrations are left out."]}, "run_times": {"this_property": ["Choice of a supercell: 3 s on 16 vCPUs (AMD EPYC).", "r²SCAN single point, 9 runs: from 13 s (10 atoms, 864 k-points) to 6.0 min (60 atoms, 144 k-points) on 16 vCPUs (AMD EPYC), summing to 21 min.", "r²SCAN relaxation in a fixed cell, 9 runs (60 atoms, 3×3×3 k-mesh): from 55 s (4 steps) to 2.5 min (6 steps) on 16 vCPUs (AMD EPYC), summing to 15 min.", "Together these used 9.8 vCPU-hours.", "Its runs, timed or not, include those on the perfect crystal, but not any shared ones behind its elements' energies and its competing phases."]}}